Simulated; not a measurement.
{"material": "amorphous Al₀.₉Ge₀.₁O₁.₅₅ on GaN", "family": "amorphous insulators on GaN and silicon carbide", "design": {"channel": "GaN", "host": "Al", "guest": "Ge", "share": 0.1, "nitrogen": 0}, "what": "one periodic stack of amorphous Al₀.₉Ge₀.₁O₁.₅₅ and GaN(0001), with two interfaces", "formula": "Al46Ga120Ge5H18N120O88", "method": "Quenched from the melt with the learned potential PET-MAD, and partly relaxed in r²SCAN with the channel's inner planes held. The barriers use this stack's line-up, HSE06 edges for the channel, and dielectric-dependent PBE0 edges for the vibrating glass. The channel is two mirrored halves, whose backs are capped with hydrogen and face each other across a gap.", "check_against_measurements": {"summary": "Barriers for holes were compared with 18 photoemission values from three groups, mostly of simple oxides on GaN. A change of insulator within one group's values was 0.63 eV off, against 1.03 eV for predicting no change, but among the metal oxides alone it was hardly better than predicting no change. Barriers for electrons failed the same check (1.6 eV off, no better than no change), and oxynitrides, the interface's own dipole and the other properties are unchecked.", "properties": {"barrier for holes": {"bar": "missed, with an error in a change of 0.63 eV, where 0.5 was allowed and predicting no change gives 1.03", "least_change_taken_as_resolved": "0.65 eV"}}, "failed": {"barrier for electrons": "an error in a change of 1.63 eV, against a bar of 0.50 and 1.60 for predicting no change"}}, "known_limit": "Against 12 measured cases on GaN and SiC, ten of this method's conduction edges were within about 0.8 eV, as often high as low. MgO's was about 3 eV too low, and that of an oxide of Al and Ti 1.5 eV too high. So a change in the barrier for electrons between insulators was no better than predicting none.", "caveats": ["By our own rule, a cell is partly crystallised if its cations' strongest Bragg peak is over half a perfect crystal's. Glassy ones have 0.15 to 0.4 of it, and some lie between.", "The hybrid's gaps of these glasses can miss those of real films by about 2 eV either way. Silica's is 9.9 eV against a measured 8.9 (Afanas'ev and Stesmans, 2000), and MgO's barriers on GaN are 2.3 eV for holes and 0.1 for electrons, against a measured 1.2 and 2.8 (Supardan and colleagues, 2019)."], "against_photoemission": "This very pair wasn't compared. In the check's Al₂O₃ on GaN, the insulator's conduction edge over the channel's valence edge is 0.13 eV above the median of 3 series of measurements (whose values span 0.8 eV), and the barrier for holes is within 0.1 eV of the median of 2 series of measurements (whose values span 0.8 eV). This design may miss by another amount.", "quench_ps": 13.8, "partly_crystallised": false, "strongest_bragg_peak_of_the_cations": 0.203, "barriers_ev": {"electrons": 2.214, "holes": 1.641}, "r2scan_gap_at_one_k_point_ev": 2.04, "largest_force_left_ev_angstrom": 0.088, "structure_from_learned_potential": {"lattice_angstrom": [[9.567, 5.524, 0.0], [-9.567, 5.524, 0.0], [0.0, 0.0, 46.008]], "sites_fractional": [["Ga", 0.0025, 0.4974, 0.608], ["Ga", 0.1661, 0.8306, 0.6093], ["Ga", 0.9985, 0.0019, 0.6098], ["Ga", 0.1681, 0.3306, 0.6079], ["Ga", 0.3354, 0.6641, 0.6096], ["Ga", 0.3289, 0.1608, 0.6095], ["Ga", 0.5009, 0.4954, 0.6093], ["Ga", 0.6647, 0.8298, 0.6095], ["Ga", 0.5022, 0.0057, 0.6099], ["Ga", 0.6709, 0.3363, 0.6096], ["Ga", 0.836, 0.6644, 0.6096], ["Ga", 0.8302, 0.1639, 0.6091], ["N", 0.1702, 0.6667, 0.5952], ["N", 0.3325, 0.9968, 0.5957], ["N", 0.166, 0.1638, 0.5949], ["N", 0.3364, 0.4984, 0.5951], ["N", 0.4999, 0.8358, 0.5969], ["N", 0.4985, 0.3261, 0.596], ["N", 0.6679, 0.665, 0.5962], ["N", 0.8297, 0.9967, 0.5955], ["N", 0.6673, 0.1684, 0.5953], ["N", 0.8363, 0.4984, 0.5946], ["N", 0.0012, 0.8356, 0.5965], ["N", 0.9984, 0.3278, 0.5956], ["Ga", 0.1675, 0.6671, 0.5531], ["Ga", 0.3333, 0.9996, 0.5534], ["Ga", 0.1666, 0.166, 0.5529], ["Ga", 0.3341, 0.5, 0.553], ["Ga", 0.4999, 0.8339, 0.5537], ["Ga", 0.4997, 0.332, 0.5535], ["Ga", 0.6671, 0.6665, 0.5535], ["Ga", 0.833, 0.9996, 0.5533], ["Ga", 0.6668, 0.1671, 0.5532], ["Ga", 0.8334, 0.4995, 0.5529], ["Ga", 0.0002, 0.8339, 0.5537], ["Ga", 0.9995, 0.3324, 0.5531], ["N", 0.0, 0.5, 0.5395], ["N", 0.1667, 0.8333, 0.5395], ["N", 0.0, 0.0, 0.5395], ["N", 0.1667, 0.3333, 0.5395], ["N", 0.3333, 0.6667, 0.5395], ["N", 0.3333, 0.1667, 0.5395], ["N", 0.5, 0.5, 0.5395], ["N", 0.6667, 0.8333, 0.5395], ["N", 0.5, 0.0, 0.5395], ["N", 0.6667, 0.3333, 0.5395], ["N", 0.8333, 0.6667, 0.5395], ["N", 0.8333, 0.1667, 0.5395], ["Ga", 0.0, 0.5, 0.4969], ["Ga", 0.1667, 0.8333, 0.4969], ["Ga", 0.0, 0.0, 0.4969], ["Ga", 0.1667, 0.3333, 0.4969], ["Ga", 0.3333, 0.6667, 0.4969], ["Ga", 0.3333, 0.1667, 0.4969], ["Ga", 0.5, 0.5, 0.4969], ["Ga", 0.6667, 0.8333, 0.4969], ["Ga", 0.5, 0.0, 0.4969], ["Ga", 0.6667, 0.3333, 0.4969], ["Ga", 0.8333, 0.6667, 0.4969], ["Ga", 0.8333, 0.1667, 0.4969], ["N", 0.1667, 0.6667, 0.483], ["N", 0.3333, 1.0, 0.483], ["N", 0.1667, 0.1667, 0.483], ["N", 0.3333, 0.5, 0.483], ["N", 0.5, 0.8333, 0.483], ["N", 0.5, 0.3333, 0.483], ["N", 0.6667, 0.6667, 0.483], ["N", 0.8333, 1.0, 0.483], ["N", 0.6667, 0.1667, 0.483], ["N", 0.8333, 0.5, 0.483], ["N", 0.0, 0.8333, 0.483], ["N", 1.0, 0.3333, 0.483], ["Ga", 0.1667, 0.6667, 0.4405], ["Ga", 0.3333, 1.0, 0.4405], ["Ga", 0.1667, 0.1667, 0.4405], ["Ga", 0.3333, 0.5, 0.4405], ["Ga", 0.5, 0.8333, 0.4405], ["Ga", 0.5, 0.3333, 0.4405], ["Ga", 0.6667, 0.6667, 0.4405], ["Ga", 0.8333, 1.0, 0.4405], ["Ga", 0.6667, 0.1667, 0.4405], ["Ga", 0.8333, 0.5, 0.4405], ["Ga", 0.0, 0.8333, 0.4405], ["Ga", 1.0, 0.3333, 0.4405], ["N", 0.0, 0.5, 0.4266], ["N", 0.1667, 0.8333, 0.4266], ["N", 0.0, 0.0, 0.4266], ["N", 0.1667, 0.3333, 0.4266], ["N", 0.3333, 0.6667, 0.4266], ["N", 0.3333, 0.1667, 0.4266], ["N", 0.5, 0.5, 0.4266], ["N", 0.6667, 0.8333, 0.4266], ["N", 0.5, 0.0, 0.4266], ["N", 0.6667, 0.3333, 0.4266], ["N", 0.8333, 0.6667, 0.4266], ["N", 0.8333, 0.1667, 0.4266], ["Ga", 0.0, 0.5, 0.384], ["Ga", 0.1667, 0.8333, 0.384], ["Ga", 0.0, 0.0, 0.384], ["Ga", 0.1667, 0.3333, 0.384], ["Ga", 0.3333, 0.6667, 0.384], ["Ga", 0.3333, 0.1667, 0.384], ["Ga", 0.5, 0.5, 0.384], ["Ga", 0.6667, 0.8333, 0.384], ["Ga", 0.5, 0.0, 0.384], ["Ga", 0.6667, 0.3333, 0.384], ["Ga", 0.8333, 0.6667, 0.384], ["Ga", 0.8333, 0.1667, 0.384], ["N", 0.1667, 0.6667, 0.3701], ["N", 0.3333, 1.0, 0.3701], ["N", 0.1667, 0.1667, 0.3701], ["N", 0.3333, 0.5, 0.3701], ["N", 0.5, 0.8333, 0.3701], ["N", 0.5, 0.3333, 0.3701], ["N", 0.6667, 0.6667, 0.3701], ["N", 0.8333, 1.0, 0.3701], ["N", 0.6667, 0.1667, 0.3701], ["N", 0.8333, 0.5, 0.3701], ["N", 0.0, 0.8333, 0.3701], ["N", 1.0, 0.3333, 0.3701], ["H", 0.3333, 1.0, 0.348], ["H", 0.1667, 0.1667, 0.348], ["H", 0.3333, 0.5, 0.348], ["H", 0.5, 0.8333, 0.348], ["H", 0.6667, 0.6667, 0.348], ["H", 0.6667, 0.1667, 0.348], ["H", 0.8333, 0.5, 0.348], ["H", 0.0, 0.8333, 0.348], ["H", 1.0, 0.3333, 0.348], ["Ga", 0.9961, 0.4939, 0.0003], ["Ga", 0.1717, 0.8325, 0.0009], ["Ga", 0.0105, 0.0032, 0.0009], ["Ga", 0.1633, 0.329, 0.9974], ["Ga", 0.3397, 0.6681, 0.9994], ["Ga", 0.3339, 0.1655, 0.0024], ["Ga", 0.5069, 0.5039, 0.0004], ["Ga", 0.673, 0.8343, 0.0018], ["Ga", 0.4998, 0.002, 0.999], ["Ga", 0.6664, 0.3325, 0.0009], ["Ga", 0.8376, 0.6687, 1.0], ["Ga", 0.8312, 0.1653, 0.9986], ["N", 0.1677, 0.6614, 0.0124], ["N", 0.3355, 0.9982, 0.0155], ["N", 0.1714, 0.1721, 0.0152], ["N", 0.3339, 0.4984, 0.0118], ["N", 0.5036, 0.8361, 0.0136], ["N", 0.5017, 0.336, 0.014], ["N", 0.6708, 0.6682, 0.0151], ["N", 0.8405, 0.0036, 0.0129], ["N", 0.6666, 0.1647, 0.0139], ["N", 0.8334, 0.4987, 0.0142], ["N", 0.0059, 0.8344, 0.0142], ["N", 0.9979, 0.329, 0.0136], ["Ga", 0.1668, 0.6658, 0.056], ["Ga", 0.334, 0.9996, 0.057], ["Ga", 0.1673, 0.1681, 0.0568], ["Ga", 0.3328, 0.4991, 0.0554], ["Ga", 0.5002, 0.8341, 0.0562], ["Ga", 0.5004, 0.334, 0.0565], ["Ga", 0.6674, 0.6667, 0.0569], ["Ga", 0.8348, 0.0013, 0.0561], ["Ga", 0.6666, 0.1659, 0.0563], ["Ga", 0.8334, 0.5, 0.0564], ["Ga", 0.0008, 0.8335, 0.0565], ["Ga", 0.9998, 0.3322, 0.0559], ["N", 0.0, 0.5, 0.0704], ["N", 0.1667, 0.8333, 0.0704], ["N", 0.0, 0.0, 0.0704], ["N", 0.1667, 0.3333, 0.0704], ["N", 0.3333, 0.6667, 0.0704], ["N", 0.3333, 0.1667, 0.0704], ["N", 0.5, 0.5, 0.0704], ["N", 0.6667, 0.8333, 0.0704], ["N", 0.5, 0.0, 0.0704], ["N", 0.6667, 0.3333, 0.0704], ["N", 0.8333, 0.6667, 0.0704], ["N", 0.8333, 0.1667, 0.0704], ["Ga", 0.0, 0.5, 0.1129], ["Ga", 0.1667, 0.8333, 0.1129], ["Ga", 0.0, 0.0, 0.1129], ["Ga", 0.1667, 0.3333, 0.1129], ["Ga", 0.3333, 0.6667, 0.1129], ["Ga", 0.3333, 0.1667, 0.1129], ["Ga", 0.5, 0.5, 0.1129], ["Ga", 0.6667, 0.8333, 0.1129], ["Ga", 0.5, 0.0, 0.1129], ["Ga", 0.6667, 0.3333, 0.1129], ["Ga", 0.8333, 0.6667, 0.1129], ["Ga", 0.8333, 0.1667, 0.1129], ["N", 0.1667, 0.6667, 0.1268], ["N", 0.3333, 1.0, 0.1268], ["N", 0.1667, 0.1667, 0.1268], ["N", 0.3333, 0.5, 0.1268], ["N", 0.5, 0.8333, 0.1268], ["N", 0.5, 0.3333, 0.1268], ["N", 0.6667, 0.6667, 0.1268], ["N", 0.8333, 1.0, 0.1268], ["N", 0.6667, 0.1667, 0.1268], ["N", 0.8333, 0.5, 0.1268], ["N", 0.0, 0.8333, 0.1268], ["N", 1.0, 0.3333, 0.1268], ["Ga", 0.1667, 0.6667, 0.1693], ["Ga", 0.3333, 1.0, 0.1693], ["Ga", 0.1667, 0.1667, 0.1693], ["Ga", 0.3333, 0.5, 0.1693], ["Ga", 0.5, 0.8333, 0.1693], ["Ga", 0.5, 0.3333, 0.1693], ["Ga", 0.6667, 0.6667, 0.1693], ["Ga", 0.8333, 1.0, 0.1693], ["Ga", 0.6667, 0.1667, 0.1693], ["Ga", 0.8333, 0.5, 0.1693], ["Ga", 0.0, 0.8333, 0.1693], ["Ga", 1.0, 0.3333, 0.1693], ["N", 0.0, 0.5, 0.1833], ["N", 0.1667, 0.8333, 0.1833], ["N", 0.0, 0.0, 0.1833], ["N", 0.1667, 0.3333, 0.1833], ["N", 0.3333, 0.6667, 0.1833], ["N", 0.3333, 0.1667, 0.1833], ["N", 0.5, 0.5, 0.1833], ["N", 0.6667, 0.8333, 0.1833], ["N", 0.5, 0.0, 0.1833], ["N", 0.6667, 0.3333, 0.1833], ["N", 0.8333, 0.6667, 0.1833], ["N", 0.8333, 0.1667, 0.1833], ["Ga", 0.0, 0.5, 0.2258], ["Ga", 0.1667, 0.8333, 0.2258], ["Ga", 0.0, 0.0, 0.2258], ["Ga", 0.1667, 0.3333, 0.2258], ["Ga", 0.3333, 0.6667, 0.2258], ["Ga", 0.3333, 0.1667, 0.2258], ["Ga", 0.5, 0.5, 0.2258], ["Ga", 0.6667, 0.8333, 0.2258], ["Ga", 0.5, 0.0, 0.2258], ["Ga", 0.6667, 0.3333, 0.2258], ["Ga", 0.8333, 0.6667, 0.2258], ["Ga", 0.8333, 0.1667, 0.2258], ["N", 0.1667, 0.6667, 0.2397], ["N", 0.3333, 1.0, 0.2397], ["N", 0.1667, 0.1667, 0.2397], ["N", 0.3333, 0.5, 0.2397], ["N", 0.5, 0.8333, 0.2397], ["N", 0.5, 0.3333, 0.2397], ["N", 0.6667, 0.6667, 0.2397], ["N", 0.8333, 1.0, 0.2397], ["N", 0.6667, 0.1667, 0.2397], ["N", 0.8333, 0.5, 0.2397], ["N", 0.0, 0.8333, 0.2397], ["N", 1.0, 0.3333, 0.2397], ["H", 0.3333, 1.0, 0.2619], ["H", 0.1667, 0.1667, 0.2619], ["H", 0.3333, 0.5, 0.2619], ["H", 0.5, 0.8333, 0.2619], ["H", 0.6667, 0.6667, 0.2619], ["H", 0.6667, 0.1667, 0.2619], ["H", 0.8333, 0.5, 0.2619], ["H", 0.0, 0.8333, 0.2619], ["H", 1.0, 0.3333, 0.2619], ["O", 0.7339, 0.5124, 0.9119], ["Ge", 0.2241, 0.5283, 0.8048], ["Al", 0.1915, 0.5412, 0.7238], ["Al", 0.9486, 0.0181, 0.7232], ["O", 0.6172, 0.1921, 0.9133], ["Al", 0.68, 0.185, 0.7393], ["Al", 0.5844, 0.1957, 0.8759], ["O", 0.8094, 0.7519, 0.7839], ["O", 0.0756, 0.6089, 0.863], ["Al", 0.4084, 0.897, 0.7245], ["Al", 0.3251, 0.9933, 0.6655], ["Al", 0.7776, 0.7258, 0.8676], ["O", 0.0235, 0.0838, 0.7912], ["Al", 0.7723, 0.5032, 0.6707], ["O", 0.5746, 0.87, 0.9181], ["Al", 0.1687, 0.1765, 0.667], ["Al", 0.3093, 0.9462, 0.8856], ["O", 0.8022, 0.9983, 0.7014], ["O", 0.8433, 0.67, 0.9617], ["O", 0.0639, 0.0301, 0.9623], ["O", 0.4817, 0.0064, 0.8708], ["O", 0.3347, 0.3053, 0.693], ["O", 0.149, 0.1421, 0.9062], ["O", 0.054, 0.5124, 0.6465], ["O", 0.2884, 0.4666, 0.7411], ["O", 0.7383, 0.3502, 0.8608], ["Al", 0.1825, 0.3219, 0.8501], ["Ge", 0.4847, 0.4544, 0.6822], ["O", 0.2743, 0.2029, 0.7538], ["O", 0.7184, 0.0065, 0.8718], ["Al", 0.455, 0.5707, 0.873], ["Al", 0.7362, 0.9838, 0.9372], ["O", 0.7081, 0.2278, 0.7027], ["O", 0.4323, 0.2134, 0.865], ["O", 0.9856, 0.0422, 0.6488], ["O", 0.6339, 0.4501, 0.698], ["O", 0.4581, 0.3178, 0.9223], ["Al", 0.7636, 0.2782, 0.9384], ["Al", 0.9462, 0.4273, 0.7767], ["O", 0.1257, 0.3087, 0.9584], ["O", 0.8162, 0.7704, 0.9043], ["O", 0.3438, 0.9762, 0.7012], ["O", 0.1916, 0.6321, 0.6907], ["O", 0.5001, 0.0535, 0.6497], ["O", 0.5849, 0.3883, 0.8176], ["O", 0.1847, 0.5202, 0.9102], ["Al", 0.853, 0.9278, 0.7887], ["O", 0.9902, 0.6169, 0.9135], ["O", 0.1031, 0.105, 0.7009], ["O", 0.5807, 0.0059, 0.7423], ["O", 0.5612, 0.2485, 0.7494], ["O", 0.0261, 0.502, 0.7426], ["Al", 0.0591, 0.7448, 0.8464], ["O", 0.264, 0.2766, 0.8222], ["O", 0.0411, 0.7965, 0.8128], ["O", 0.8223, 0.253, 0.7655], ["O", 0.8852, 0.3602, 0.9085], ["Al", 0.2058, 0.1674, 0.7903], ["Al", 0.6261, 0.4213, 0.7372], ["O", 0.4129, 0.7092, 0.8711], ["O", 0.4809, 0.0033, 0.9579], ["O", 0.7866, 0.1321, 0.6492], ["O", 0.1707, 0.8982, 0.8639], ["O", 0.3267, 0.3817, 0.8758], ["O", 0.3471, 0.1319, 0.7995], ["O", 0.3349, 0.1383, 0.9635], ["Al", 0.9607, 0.6106, 0.7299], ["O", 0.2965, 0.802, 0.9059], ["O", 0.3312, 0.0612, 0.9144], ["O", 0.0366, 0.1986, 0.7401], ["O", 0.7122, 0.3439, 0.6497], ["Ge", 0.5813, 0.4926, 0.9275], ["Al", 0.0774, 0.6591, 0.6683], ["Al", 0.3486, 0.8386, 0.9432], ["Al", 0.0651, 0.1593, 0.9383], ["O", 0.5182, 0.8561, 0.6998], ["O", 0.2189, 0.4924, 0.8423], ["Al", 0.5281, 0.709, 0.9412], ["Ge", 0.8571, 0.0388, 0.8495], ["Al", 0.9441, 0.1831, 0.7709], ["O", 0.5467, 0.4768, 0.6468], ["O", 0.9004, 0.0425, 0.9208], ["O", 0.8163, 0.0004, 0.7575], ["O", 0.6782, 0.8393, 0.9616], ["Al", 0.9051, 0.7074, 0.9274], ["O", 0.9523, 0.4413, 0.9609], ["O", 0.0551, 0.8783, 0.9201], ["O", 0.2765, 0.114, 0.649], ["O", 0.1863, 0.3334, 0.6476], ["O", 0.1467, 0.3923, 0.6988], ["O", 0.8541, 0.6192, 0.8557], ["O", 0.3561, 0.6381, 0.649], ["Al", 0.8649, 0.4934, 0.8853], ["O", 0.7979, 0.555, 0.746], ["O", 0.7849, 0.1436, 0.9569], ["Al", 0.5442, 0.8897, 0.8806], ["Al", 0.2222, 0.7755, 0.768], ["O", 0.1815, 0.6567, 0.7972], ["Al", 0.2305, 0.6431, 0.8813], ["O", 0.0077, 0.1982, 0.8545], ["Al", 0.1858, 0.4867, 0.6664], ["O", 0.0531, 0.7404, 0.7564], ["O", 0.8671, 0.6442, 0.6472], ["Al", 0.732, 0.6995, 0.7476], ["O", 0.1855, 0.8264, 0.6502], ["Al", 0.6708, 0.1809, 0.6669], ["Al", 0.4475, 0.5872, 0.7571], ["O", 0.203, 0.8433, 0.9606], ["Al", 0.5045, 0.741, 0.6727], ["O", 0.7808, 0.98, 0.816], ["Al", 0.4207, 0.2618, 0.8273], ["O", 0.3894, 0.576, 0.7931], ["O", 0.6112, 0.6351, 0.8552], ["O", 0.909, 0.9148, 0.8616], ["O", 0.5154, 0.5966, 0.9107], ["O", 0.599, 0.7533, 0.7473], ["Al", 0.1894, 0.9896, 0.9442], ["O", 0.5378, 0.5508, 0.9603], ["O", 0.9306, 0.5865, 0.6928], ["Al", 0.4821, 0.168, 0.9408], ["O", 0.3344, 0.9512, 0.7583], ["Ge", 0.0357, 0.4931, 0.9272], ["Al", 0.6625, 0.9147, 0.7288], ["Al", 0.9731, 0.9525, 0.8996], ["Al", 0.2043, 0.2865, 0.723], ["Al", 0.8178, 0.9997, 0.664], ["O", 0.5637, 0.5222, 0.7514], ["O", 0.3755, 0.703, 0.9583], ["O", 0.665, 0.8402, 0.6505], ["Al", 0.3838, 0.1272, 0.7615], ["O", 0.8727, 0.5087, 0.7996], ["O", 0.6439, 0.3031, 0.961], ["O", 0.0595, 0.3701, 0.7916], ["O", 0.8744, 0.8312, 0.7277], ["Al", 0.9329, 0.6924, 0.7863], ["Al", 0.7504, 0.4602, 0.8301], ["O", 0.3021, 0.7202, 0.7413], ["O", 0.4989, 0.6078, 0.6938], ["Al", 0.3295, 0.2343, 0.8947]]}, "structure_after_r2scan": {"lattice_angstrom": [[9.567, 5.524, 0.0], [-9.567, 5.524, 0.0], [0.0, 0.0, 46.008]], "sites_fractional": [["Ga", 0.0006, 0.4975, 0.6082], ["Ga", 0.1651, 0.8308, 0.6095], ["Ga", 0.9967, 0.0027, 0.6103], ["Ga", 0.1671, 0.3318, 0.6085], ["Ga", 0.3339, 0.6645, 0.6099], ["Ga", 0.3268, 0.1613, 0.6099], ["Ga", 0.5001, 0.4957, 0.6098], ["Ga", 0.6631, 0.83, 0.61], ["Ga", 0.5004, 0.0061, 0.6102], ["Ga", 0.6692, 0.3361, 0.6099], ["Ga", 0.8365, 0.6648, 0.61], ["Ga", 0.8285, 0.1645, 0.6095], ["N", 0.1689, 0.6669, 0.5953], ["N", 0.3311, 0.9977, 0.5959], ["N", 0.1644, 0.1647, 0.5952], ["N", 0.3358, 0.4992, 0.5954], ["N", 0.4986, 0.8361, 0.5971], ["N", 0.4971, 0.3265, 0.5964], ["N", 0.6678, 0.6655, 0.5966], ["N", 0.828, 0.9972, 0.5958], ["N", 0.6657, 0.1686, 0.5955], ["N", 0.8346, 0.4981, 0.5947], ["N", 0.0004, 0.8365, 0.5967], ["N", 0.9973, 0.3282, 0.5958], ["Ga", 0.1674, 0.6672, 0.5532], ["Ga", 0.3332, 0.9998, 0.5535], ["Ga", 0.1664, 0.1662, 0.5532], ["Ga", 0.334, 0.5001, 0.5533], ["Ga", 0.4998, 0.834, 0.554], ["Ga", 0.4996, 0.332, 0.5538], ["Ga", 0.6671, 0.6667, 0.5538], ["Ga", 0.8327, 0.9997, 0.5535], ["Ga", 0.6666, 0.1672, 0.5534], ["Ga", 0.8333, 0.4996, 0.553], ["Ga", 0.0001, 0.8341, 0.5539], ["Ga", 0.9994, 0.3323, 0.5533], ["N", 0.0, 0.5, 0.5395], ["N", 0.1667, 0.8333, 0.5395], ["N", 0.0, 0.0, 0.5395], ["N", 0.1667, 0.3333, 0.5395], ["N", 0.3333, 0.6667, 0.5395], ["N", 0.3333, 0.1667, 0.5395], ["N", 0.5, 0.5, 0.5395], ["N", 0.6667, 0.8333, 0.5395], ["N", 0.5, 0.0, 0.5395], ["N", 0.6667, 0.3333, 0.5395], ["N", 0.8333, 0.6667, 0.5395], ["N", 0.8333, 0.1667, 0.5395], ["Ga", 0.0, 0.5, 0.4969], ["Ga", 0.1667, 0.8333, 0.4969], ["Ga", 0.0, 0.0, 0.4969], ["Ga", 0.1667, 0.3333, 0.4969], ["Ga", 0.3333, 0.6667, 0.4969], ["Ga", 0.3333, 0.1667, 0.4969], ["Ga", 0.5, 0.5, 0.4969], ["Ga", 0.6667, 0.8333, 0.4969], ["Ga", 0.5, 0.0, 0.4969], ["Ga", 0.6667, 0.3333, 0.4969], ["Ga", 0.8333, 0.6667, 0.4969], ["Ga", 0.8333, 0.1667, 0.4969], ["N", 0.1667, 0.6667, 0.483], ["N", 0.3333, 1.0, 0.483], ["N", 0.1667, 0.1667, 0.483], ["N", 0.3333, 0.5, 0.483], ["N", 0.5, 0.8333, 0.483], ["N", 0.5, 0.3333, 0.483], ["N", 0.6667, 0.6667, 0.483], ["N", 0.8333, 1.0, 0.483], ["N", 0.6667, 0.1667, 0.483], ["N", 0.8333, 0.5, 0.483], ["N", 0.0, 0.8333, 0.483], ["N", 1.0, 0.3333, 0.483], ["Ga", 0.1667, 0.6667, 0.4405], ["Ga", 0.3333, 1.0, 0.4405], ["Ga", 0.1667, 0.1667, 0.4405], ["Ga", 0.3333, 0.5, 0.4405], ["Ga", 0.5, 0.8333, 0.4405], ["Ga", 0.5, 0.3333, 0.4405], ["Ga", 0.6667, 0.6667, 0.4405], ["Ga", 0.8333, 1.0, 0.4405], ["Ga", 0.6667, 0.1667, 0.4405], ["Ga", 0.8333, 0.5, 0.4405], ["Ga", 0.0, 0.8333, 0.4405], ["Ga", 1.0, 0.3333, 0.4405], ["N", 0.0, 0.5, 0.4266], ["N", 0.1667, 0.8333, 0.4266], ["N", 0.0, 0.0, 0.4266], ["N", 0.1667, 0.3333, 0.4266], ["N", 0.3333, 0.6667, 0.4266], ["N", 0.3333, 0.1667, 0.4266], ["N", 0.5, 0.5, 0.4266], ["N", 0.6667, 0.8333, 0.4266], ["N", 0.5, 0.0, 0.4266], ["N", 0.6667, 0.3333, 0.4266], ["N", 0.8333, 0.6667, 0.4266], ["N", 0.8333, 0.1667, 0.4266], ["Ga", 0.0, 0.5, 0.384], ["Ga", 0.1667, 0.8333, 0.384], ["Ga", 0.0, 0.0, 0.384], ["Ga", 0.1667, 0.3333, 0.384], ["Ga", 0.3333, 0.6667, 0.384], ["Ga", 0.3333, 0.1667, 0.384], ["Ga", 0.5, 0.5, 0.384], ["Ga", 0.6667, 0.8333, 0.384], ["Ga", 0.5, 0.0, 0.384], ["Ga", 0.6667, 0.3333, 0.384], ["Ga", 0.8333, 0.6667, 0.384], ["Ga", 0.8333, 0.1667, 0.384], ["N", 0.1667, 0.6667, 0.3701], ["N", 0.3333, 1.0, 0.3701], ["N", 0.1667, 0.1667, 0.3701], ["N", 0.3333, 0.5, 0.3701], ["N", 0.5, 0.8333, 0.3701], ["N", 0.5, 0.3333, 0.3701], ["N", 0.6667, 0.6667, 0.3701], ["N", 0.8333, 1.0, 0.3701], ["N", 0.6667, 0.1667, 0.3701], ["N", 0.8333, 0.5, 0.3701], ["N", 0.0, 0.8333, 0.3701], ["N", 1.0, 0.3333, 0.3701], ["H", 0.3333, 1.0, 0.348], ["H", 0.1667, 0.1667, 0.348], ["H", 0.3333, 0.5, 0.348], ["H", 0.5, 0.8333, 0.348], ["H", 0.6667, 0.6667, 0.348], ["H", 0.6667, 0.1667, 0.348], ["H", 0.8333, 0.5, 0.348], ["H", 0.0, 0.8333, 0.348], ["H", 1.0, 0.3333, 0.348], ["Ga", 0.9951, 0.4954, 0.0005], ["Ga", 0.1704, 0.8341, 0.0009], ["Ga", 0.0088, 0.0045, 0.001], ["Ga", 0.1616, 0.3304, 0.9978], ["Ga", 0.338, 0.6695, 0.9994], ["Ga", 0.3324, 0.1666, 0.0024], ["Ga", 0.5054, 0.5053, 0.0004], ["Ga", 0.6717, 0.8356, 0.0016], ["Ga", 0.4983, 0.0031, 0.9989], ["Ga", 0.6651, 0.3341, 0.0007], ["Ga", 0.836, 0.6698, 0.0001], ["Ga", 0.8293, 0.167, 0.9986], ["N", 0.1667, 0.663, 0.0126], ["N", 0.3347, 0.9995, 0.0156], ["N", 0.1701, 0.1731, 0.0153], ["N", 0.3327, 0.4998, 0.012], ["N", 0.5025, 0.8374, 0.0137], ["N", 0.5006, 0.3373, 0.014], ["N", 0.6695, 0.6697, 0.0151], ["N", 0.8391, 0.0052, 0.0129], ["N", 0.6651, 0.1661, 0.0139], ["N", 0.8321, 0.4999, 0.0142], ["N", 0.0047, 0.8357, 0.0143], ["N", 0.9961, 0.33, 0.0138], ["Ga", 0.1667, 0.666, 0.056], ["Ga", 0.3339, 0.9998, 0.057], ["Ga", 0.1672, 0.1682, 0.0568], ["Ga", 0.3326, 0.4993, 0.0555], ["Ga", 0.5001, 0.8345, 0.0561], ["Ga", 0.5003, 0.3342, 0.0565], ["Ga", 0.6673, 0.667, 0.0569], ["Ga", 0.8346, 0.0016, 0.056], ["Ga", 0.6663, 0.1661, 0.0562], ["Ga", 0.8331, 0.5, 0.0564], ["Ga", 0.0007, 0.8337, 0.0564], ["Ga", 0.9994, 0.3322, 0.056], ["N", 0.0, 0.5, 0.0704], ["N", 0.1667, 0.8333, 0.0704], ["N", 0.0, 0.0, 0.0704], ["N", 0.1667, 0.3333, 0.0704], ["N", 0.3333, 0.6667, 0.0704], ["N", 0.3333, 0.1667, 0.0704], ["N", 0.5, 0.5, 0.0704], ["N", 0.6667, 0.8333, 0.0704], ["N", 0.5, 0.0, 0.0704], ["N", 0.6667, 0.3333, 0.0704], ["N", 0.8333, 0.6667, 0.0704], ["N", 0.8333, 0.1667, 0.0704], ["Ga", 0.0, 0.5, 0.1129], ["Ga", 0.1667, 0.8333, 0.1129], ["Ga", 0.0, 0.0, 0.1129], ["Ga", 0.1667, 0.3333, 0.1129], ["Ga", 0.3333, 0.6667, 0.1129], ["Ga", 0.3333, 0.1667, 0.1129], ["Ga", 0.5, 0.5, 0.1129], ["Ga", 0.6667, 0.8333, 0.1129], ["Ga", 0.5, 0.0, 0.1129], ["Ga", 0.6667, 0.3333, 0.1129], ["Ga", 0.8333, 0.6667, 0.1129], ["Ga", 0.8333, 0.1667, 0.1129], ["N", 0.1667, 0.6667, 0.1268], ["N", 0.3333, 1.0, 0.1268], ["N", 0.1667, 0.1667, 0.1268], ["N", 0.3333, 0.5, 0.1268], ["N", 0.5, 0.8333, 0.1268], ["N", 0.5, 0.3333, 0.1268], ["N", 0.6667, 0.6667, 0.1268], ["N", 0.8333, 1.0, 0.1268], ["N", 0.6667, 0.1667, 0.1268], ["N", 0.8333, 0.5, 0.1268], ["N", 0.0, 0.8333, 0.1268], ["N", 1.0, 0.3333, 0.1268], ["Ga", 0.1667, 0.6667, 0.1693], ["Ga", 0.3333, 1.0, 0.1693], ["Ga", 0.1667, 0.1667, 0.1693], ["Ga", 0.3333, 0.5, 0.1693], ["Ga", 0.5, 0.8333, 0.1693], ["Ga", 0.5, 0.3333, 0.1693], ["Ga", 0.6667, 0.6667, 0.1693], ["Ga", 0.8333, 1.0, 0.1693], ["Ga", 0.6667, 0.1667, 0.1693], ["Ga", 0.8333, 0.5, 0.1693], ["Ga", 0.0, 0.8333, 0.1693], ["Ga", 1.0, 0.3333, 0.1693], ["N", 0.0, 0.5, 0.1833], ["N", 0.1667, 0.8333, 0.1833], ["N", 0.0, 0.0, 0.1833], ["N", 0.1667, 0.3333, 0.1833], ["N", 0.3333, 0.6667, 0.1833], ["N", 0.3333, 0.1667, 0.1833], ["N", 0.5, 0.5, 0.1833], ["N", 0.6667, 0.8333, 0.1833], ["N", 0.5, 0.0, 0.1833], ["N", 0.6667, 0.3333, 0.1833], ["N", 0.8333, 0.6667, 0.1833], ["N", 0.8333, 0.1667, 0.1833], ["Ga", 0.0, 0.5, 0.2258], ["Ga", 0.1667, 0.8333, 0.2258], ["Ga", 0.0, 0.0, 0.2258], ["Ga", 0.1667, 0.3333, 0.2258], ["Ga", 0.3333, 0.6667, 0.2258], ["Ga", 0.3333, 0.1667, 0.2258], ["Ga", 0.5, 0.5, 0.2258], ["Ga", 0.6667, 0.8333, 0.2258], ["Ga", 0.5, 0.0, 0.2258], ["Ga", 0.6667, 0.3333, 0.2258], ["Ga", 0.8333, 0.6667, 0.2258], ["Ga", 0.8333, 0.1667, 0.2258], ["N", 0.1667, 0.6667, 0.2397], ["N", 0.3333, 1.0, 0.2397], ["N", 0.1667, 0.1667, 0.2397], ["N", 0.3333, 0.5, 0.2397], ["N", 0.5, 0.8333, 0.2397], ["N", 0.5, 0.3333, 0.2397], ["N", 0.6667, 0.6667, 0.2397], ["N", 0.8333, 1.0, 0.2397], ["N", 0.6667, 0.1667, 0.2397], ["N", 0.8333, 0.5, 0.2397], ["N", 0.0, 0.8333, 0.2397], ["N", 1.0, 0.3333, 0.2397], ["H", 0.3333, 1.0, 0.2619], ["H", 0.1667, 0.1667, 0.2619], ["H", 0.3333, 0.5, 0.2619], ["H", 0.5, 0.8333, 0.2619], ["H", 0.6667, 0.6667, 0.2619], ["H", 0.6667, 0.1667, 0.2619], ["H", 0.8333, 0.5, 0.2619], ["H", 0.0, 0.8333, 0.2619], ["H", 1.0, 0.3333, 0.2619], ["O", 0.7297, 0.5154, 0.9122], ["Ge", 0.2188, 0.537, 0.8059], ["Al", 0.1842, 0.5463, 0.7243], ["Al", 0.9417, 0.0209, 0.7238], ["O", 0.6114, 0.1936, 0.9134], ["Al", 0.6728, 0.1879, 0.7399], ["Al", 0.5787, 0.1973, 0.8759], ["O", 0.7999, 0.7557, 0.7841], ["O", 0.0621, 0.6043, 0.8635], ["Al", 0.4008, 0.9008, 0.7252], ["Al", 0.3198, 0.9938, 0.6658], ["Al", 0.7726, 0.7302, 0.8678], ["O", 0.0165, 0.0892, 0.7916], ["Al", 0.7658, 0.5021, 0.6715], ["O", 0.5693, 0.8715, 0.9182], ["Al", 0.1658, 0.1801, 0.6678], ["Al", 0.3024, 0.9459, 0.8858], ["O", 0.7953, 0.0007, 0.7019], ["O", 0.8384, 0.6724, 0.9619], ["O", 0.0612, 0.0327, 0.9625], ["O", 0.475, 0.0084, 0.8709], ["O", 0.3285, 0.3094, 0.6935], ["O", 0.145, 0.1451, 0.9065], ["O", 0.0474, 0.5131, 0.6468], ["O", 0.2814, 0.4719, 0.7417], ["O", 0.7328, 0.3521, 0.8612], ["Al", 0.1763, 0.328, 0.851], ["Ge", 0.4795, 0.4582, 0.6829], ["O", 0.2679, 0.209, 0.7544], ["O", 0.7125, 0.0118, 0.8725], ["Al", 0.4507, 0.5752, 0.8732], ["Al", 0.7307, 0.9855, 0.9371], ["O", 0.7025, 0.2291, 0.7033], ["O", 0.426, 0.2162, 0.8654], ["O", 0.981, 0.043, 0.6491], ["O", 0.6278, 0.4524, 0.6987], ["O", 0.4535, 0.3199, 0.9225], ["Al", 0.7575, 0.2785, 0.9382], ["Al", 0.9381, 0.4295, 0.7774], ["O", 0.122, 0.3106, 0.959], ["O", 0.8095, 0.7727, 0.9047], ["O", 0.3383, 0.9806, 0.7017], ["O", 0.1806, 0.6352, 0.691], ["O", 0.4954, 0.0536, 0.65], ["O", 0.5773, 0.3912, 0.8186], ["O", 0.1787, 0.5213, 0.91], ["Al", 0.846, 0.9316, 0.7896], ["O", 0.9851, 0.6194, 0.9141], ["O", 0.0953, 0.1089, 0.7014], ["O", 0.5735, 0.009, 0.743], ["O", 0.5551, 0.2525, 0.75], ["O", 0.0193, 0.5069, 0.7437], ["Al", 0.0506, 0.743, 0.8464], ["O", 0.2563, 0.2811, 0.8231], ["O", 0.0243, 0.7976, 0.8139], ["O", 0.8155, 0.2555, 0.7663], ["O", 0.8804, 0.3628, 0.9089], ["Al", 0.1992, 0.1738, 0.791], ["Al", 0.6204, 0.4257, 0.7381], ["O", 0.4076, 0.7126, 0.8714], ["O", 0.4764, 0.0042, 0.958], ["O", 0.7822, 0.1334, 0.6496], ["O", 0.1649, 0.8949, 0.8638], ["O", 0.3225, 0.3865, 0.8763], ["O", 0.3397, 0.1374, 0.8001], ["O", 0.3308, 0.1396, 0.9636], ["Al", 0.9549, 0.6166, 0.7309], ["O", 0.2904, 0.802, 0.9059], ["O", 0.3258, 0.0613, 0.9147], ["O", 0.0288, 0.2033, 0.7404], ["O", 0.7049, 0.3435, 0.6503], ["Ge", 0.5767, 0.495, 0.9275], ["Al", 0.0636, 0.6593, 0.6682], ["Al", 0.3439, 0.8397, 0.943], ["Al", 0.0615, 0.1622, 0.9386], ["O", 0.5109, 0.8591, 0.7003], ["O", 0.2135, 0.4994, 0.8437], ["Al", 0.5234, 0.7108, 0.9412], ["Ge", 0.8519, 0.0446, 0.8503], ["Al", 0.9358, 0.1848, 0.7711], ["O", 0.5452, 0.4832, 0.6476], ["O", 0.8961, 0.0451, 0.9213], ["O", 0.8092, 0.0029, 0.758], ["O", 0.6738, 0.8413, 0.9616], ["Al", 0.8983, 0.7083, 0.9274], ["O", 0.9511, 0.4458, 0.9614], ["O", 0.049, 0.8798, 0.9202], ["O", 0.2738, 0.1171, 0.6496], ["O", 0.182, 0.336, 0.6483], ["O", 0.1407, 0.3973, 0.6994], ["O", 0.8459, 0.6204, 0.8564], ["O", 0.3506, 0.6416, 0.6497], ["Al", 0.8623, 0.4965, 0.8853], ["O", 0.7918, 0.5596, 0.7473], ["O", 0.7799, 0.1451, 0.9571], ["Al", 0.5379, 0.8926, 0.8808], ["Al", 0.2167, 0.7824, 0.7691], ["O", 0.1843, 0.6725, 0.7996], ["Al", 0.2225, 0.6408, 0.8805], ["O", 0.0009, 0.2053, 0.8556], ["Al", 0.1794, 0.4914, 0.6671], ["O", 0.0465, 0.7448, 0.7577], ["O", 0.8714, 0.6416, 0.6476], ["Al", 0.7238, 0.7035, 0.7479], ["O", 0.1805, 0.8279, 0.6504], ["Al", 0.6655, 0.1809, 0.6676], ["Al", 0.4403, 0.5903, 0.7581], ["O", 0.1991, 0.8448, 0.9606], ["Al", 0.4993, 0.7446, 0.6734], ["O", 0.7749, 0.9849, 0.8169], ["Al", 0.4129, 0.2656, 0.8281], ["O", 0.3827, 0.5803, 0.794], ["O", 0.6067, 0.6427, 0.8553], ["O", 0.9037, 0.9202, 0.8622], ["O", 0.5108, 0.599, 0.9108], ["O", 0.5906, 0.7565, 0.7479], ["Al", 0.1848, 0.9908, 0.9441], ["O", 0.5337, 0.5529, 0.9605], ["O", 0.921, 0.5867, 0.6942], ["Al", 0.4769, 0.1691, 0.9406], ["O", 0.3281, 0.9573, 0.759], ["Ge", 0.0313, 0.4962, 0.9274], ["Al", 0.6546, 0.9173, 0.7292], ["Al", 0.9658, 0.9538, 0.9002], ["Al", 0.197, 0.292, 0.7236], ["Al", 0.8139, 0.0018, 0.6645], ["O", 0.5558, 0.5251, 0.7518], ["O", 0.3714, 0.705, 0.9585], ["O", 0.6607, 0.8421, 0.6511], ["Al", 0.377, 0.1328, 0.7623], ["O", 0.8655, 0.5112, 0.8004], ["O", 0.6394, 0.3037, 0.9611], ["O", 0.056, 0.3804, 0.7928], ["O", 0.8669, 0.8334, 0.7279], ["Al", 0.9216, 0.694, 0.7867], ["Al", 0.7428, 0.4626, 0.8309], ["O", 0.2925, 0.7253, 0.7417], ["O", 0.4944, 0.6118, 0.6944], ["Al", 0.3248, 0.2385, 0.8949]]}, "definitions": "The barrier for holes is the channel's valence edge less the insulator's, and that for electrons is the insulator's conduction edge less the channel's. By our own rule, the glass's valence edge passes over one filled level for every 20 anions, which in oxides usually puts it 0.2 to 0.7 eV under the highest, and with nitrogen can put it further. Its conduction edge passes over up to as many empty levels that are spread over fewer than ten atoms.", "run_times": ["r²SCAN and HSE06 on the channel's crystal (4 atoms): 11 s on 16 vCPUs (Intel Xeon).", "melt, quench and vibrations of the glass with PET-MAD, 6 runs (125 atoms): 2,701 to 3,593 s each on 4 vCPUs (AMD EPYC).", "r²SCAN relaxation of the glass in the DFT code, 6 runs (125 atoms): 142 to 636 s each on 16 vCPUs (AMD EPYC, Intel Xeon).", "levels of the glass in the DFT code, once with HSE06 and twice with dielectric-dependent PBE0, 6 runs (125 atoms): 190 to 408 s each on 16 vCPUs (AMD EPYC, Intel Xeon).", "melt and quench of the insulator on the channel with PET-MAD, 10 runs (307 atoms): 1,398 to 2,765 s each on 16 vCPUs (AMD EPYC).", "r²SCAN relaxation of the stack in the DFT code, 10 runs (397 atoms): 320 to 1,260 s each on 16 vCPUs (AMD EPYC, Intel Xeon)."]}